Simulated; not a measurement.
{"formula": "SrOsTeO6", "space_group": "P312", "property": "magnetic ordering temperature, exchange couplings and magnons", "method": {"name": "r²SCAN fit to collinear orders' energies, with a classical Monte Carlo", "program": "The DFT code and UppASD 6.0.2", "known_error": "On insulators in our tests, it came within a quarter of the measured ordering temperature for 8 of 17, and was mostly too high."}, "notes": ["The couplings are from the energies of collinear orders, with the relaxed crystal held. 16 runs were made, in cells of up to 36 atoms. The k-meshes have 32 to 80 points.", "The Curie–Weiss temperature is much rougher than an ordering temperature, and can have the wrong sign where couplings compete.", "A coupling's neighbours are the number of such pairs that an atom of its first site has, on average.", "With the same couplings, quantum spins S would have mean-field and Curie–Weiss temperatures (S + 1)/S times as large as these classical ones.", "The values leave out spin–orbit coupling.", "The remaining notes are on the crystal's structure and ground state.", "The ground state's two gaps alone don't show whether spin–orbit coupling has inverted the bands.", "With spin–orbit coupling a gap in r²SCAN is usually too narrow, unless the bands are inverted, so it needn't be nearer the real one than the gap without.", "The magnetic orders were compared without spin–orbit coupling, which is strong on Os, and can change which is lowest.", "r²SCAN can choose the wrong magnetic order, or give one to a crystal that really has none."], "caution": "Some of these results are doubtful; see the notes after them.", "values": {"neel_temperature_K": 507, "mean_field_temperature_K": 917, "curie_weiss_temperature_K": 917, "model_keeps_the_order": true, "magnon_bandwidth_meV": 316, "mean_spins_with_what_they_induce_μB": {"Os": 2.0}, "chief_couplings": [{"pair": "Os–Os", "distance_Å": 5.3, "neighbours": 6, "J_meV": 34.5}, {"pair": "Os–Os", "distance_Å": 9.18, "neighbours": 6, "J_meV": 5.0}]}, "structure": {"cell": {"a": 5.301, "c": 5.33}, "sites": [["Sr", "1a", 0, 0, 0], ["Os", "1d", "1/3", "2/3", 0.5], ["Te", "1f", "2/3", "1/3", 0.5], ["O", "6l", 0.0026, 0.3722, 0.7012]], "relaxed_in": "r²SCAN", "starting_structure": "a calculated one from the Alexandria database"}, "ground_state": {"method": "r²SCAN", "program": "dft", "energy_above_hull_meV_per_atom": 24, "magnetic_order": "antiferromagnetic"}, "notes_on_the_results": {"notes": ["They are fitted to E = −Σ J e·e over pairs of unit vectors, so a positive J favours parallel spins. There are 5 couplings, out to 9.2 Å, which take in those of longer bonds. Of the couplings, 3 are too small to tell from none, and taken as none. The fit misses the energies by 2.6 meV per spin, where those energies span 160 meV per spin. So large a misfit could hide weak couplings that matter, so the results are rough.", "All of one atom's couplings add up to: Os +237 meV.", "In the model this order is stable against every small turn, so no spiral, canting or other order lies lower.", "In one direction its order has next to no stiffness, since its layers or chains are hardly coupled or since couplings cancel, and a lone layer or chain of such spins never quite orders. So the Monte Carlo's figure is only an estimate: the temperature at which the order spreads across the finite sample that was simulated, or across one of its layers. Whether and where the real crystal orders would depend on its anisotropy and on quantum fluctuations, which are left out.", "The magnons are from linear spin-wave theory without anisotropy, and a softer mode lies below the long waves, so no speed is given for them.", "The remaining notes are on the crystal's structure and ground state.", "Without a U, the gap in r²SCAN of a compound with moments on an open d shell can be several times too narrow.", "By the formula's charges, its Os has four 5d electrons, and in an octahedron spin–orbit coupling usually leaves such an ion with no moment (J = 0). So the real crystal may well have no moments on Os, and no order of them. In our tests K₂OsBr₆ and Ba₂YIrO₆ kept their moments even with the coupling, though both are really non-magnetic (Warzanowski et al., doi:10.1103/PhysRevB.108.125120, 2023; and Hammerath et al., arXiv:1707.06027, 2017)."]}, "run_times": {"this_property": ["r²SCAN single point, 2 runs (18 atoms, 75 k-points, spin-polarised): 22 to 25 s each on 4 vCPUs (Intel Xeon).", "r²SCAN single point, 14 runs (spin-polarised): from 7 s (18 atoms, 64 k-points) to 60 s (36 atoms, 45 k-points) on 16 vCPUs, summing to 5.4 min.", "UppASD, classical Heisenberg Monte Carlo temperature scan with the model's ground state and spin waves (2 spins and 12 couplings per cell, supercells of some thousands of spins): 23 s on 16 vCPUs (Intel Xeon).", "Together these used 96 vCPU-minutes."]}}